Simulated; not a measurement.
{"formula": "Ti2VCo3", "space_group": "P-3m1", "property": "plasma frequency and Fermi velocity", "method": {"name": "r²SCAN", "program": "The DFT code and BoltzTraP2 26.3.1", "known_error": "In our tests on 28 metals, its plasma frequencies missed the measured ones by 13% in the median and were mostly too high, most of all in the magnets Fe and FeSn, at 1.7 and 2.6 times the measured."}, "notes": ["BoltzTraP2 interpolated the bands from 306 irreducible k-points. The sums over the Fermi surface are at 300 K, without spin–orbit coupling. The plasma frequency is Drude's, unscreened. All electrons are taken to have one mean free path λ, which isn't calculated. Correlations that make electrons heavier are left out.", "These are the figures of the magnetic order that is given, and can change much with that order.", "The remaining notes are on the crystal's structure and ground state.", "r²SCAN puts the magnetic metals Cr, Fe and Co too low in energy beside many of their compounds, so one that has been made can seem unstable, most of all where that element is among its competing phases.", "r²SCAN can give a metal moments that are too large, or that the real one lacks, and can choose the wrong order."], "values": {"plasma_frequency_eV": 3.44, "rms_fermi_velocity_1e5_m_per_s": 2.87, "resistivity_times_mean_free_path_1e-16_ohm_m2": 13.1, "lowest_plasma_frequency_eV": 3.3, "highest_plasma_frequency_eV": 3.51, "resistivity_times_mean_free_path_along_best_axis_1e-16_ohm_m2": 12.6, "resistivity_times_mean_free_path_along_worst_axis_1e-16_ohm_m2": 14.5, "spin_polarisation_of_current_percent": 42}, "structure": {"cell": {"a": 4.177, "c": 5.124}, "sites": [["Ti", "2d", "1/3", "2/3", 0.3233], ["V", "1a", 0, 0, 0], ["Co", "1b", 0, 0, 0.5], ["Co", "2d", "1/3", "2/3", 0.8311]], "relaxed_in": "r²SCAN", "starting_structure": "a calculated one from the Alexandria database"}, "ground_state": {"method": "r²SCAN", "program": "dft", "energy_above_hull_meV_per_atom": 6, "magnetic_order": "ferromagnetic"}, "notes_on_the_results": {"notes": ["The plasma frequency is 3.51 eV in the ab plane and 3.30 along c, with a root mean square of 3.44.", "The resistivity times λ is 12.6 × 10⁻¹⁶ Ω m² in the ab plane and 14.5 along c, with a harmonic mean of 13.1.", "The mean plasma frequency is 2.89 eV for the majority spin and 1.86 eV for the minority spin, which add in squares. In these sums the two spins have 0.64 and 0.07 states per eV and atom, with root-mean-square velocities of 2.54 and 5.01 × 10⁵ m/s. With one relaxation time, the current's spin polarisation is 42%, in favour of the majority spin."]}, "run_times": {"this_property": ["r²SCAN single point with band energies, 3 runs (6 atoms, 1,152 k-points, spin-polarised): from 12 s (bands at 101 k-points) to 18 s (bands at 320 k-points) on 16 vCPUs (AMD EPYC), summing to 46 s.", "BoltzTraP2, band interpolation and Boltzmann transport, 2 runs (6 atoms, 10 bands): 5 s (101 irreducible k-points) and 6 s (306 irreducible k-points) on 4 vCPUs (AMD EPYC).", "Together these used 13 vCPU-minutes."]}}